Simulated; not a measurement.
{"step": "AlH(CH3)Cl* → AlHCl* + CH3*", "face": "θ-CuAl₂(101)", "about": "Part of a network of reactions for the thermal atomic layer deposition of CuAl2 on itself. The slab was cut from the crystal at rev-vdW-DF2's lattice (a = 6.044, c = 4.870 Å), and is 6.3 Å thick, with its lowest 42% of atoms held and Al and Cu outermost. In rev-vdW-DF2 its surface energy is 20% above that of the lowest face that was tried, (001), at chemical potentials midway between those of the film's equilibria with its two neighbouring solids. In rev-vdW-DF2's tests of this slab with Cl, CO and an adatom, a finer k-mesh than the energies' moved an energy of adsorption by up to 0.03 eV (2.5%), a wider cell (where the site was the same) by 0.01 eV (1.1%), and more held layers by 0.11 eV (10.4%), where the percentages are of those energies' mean size. By rev-vdW-DF2's static energies this ending would take up more Al even at the film's Al-poor limit, so a lone fragment here binds to a face that would probably be partly covered. The film is taken to be this form of the crystal, though it may grow in another, or be amorphous.", "method": "Plane-wave PAW DFT in our DFT code. rev-vdW-DF2 made the structures and vibrations, from starts that learned potentials proposed, and r²SCAN+rVV10, optB88-vdW and RPBE are single points on those structures. optB88-vdW is close kin to rev-vdW-DF2, so their agreement shows little, and RPBE has no dispersion, so it binds large fragments too weakly. A star marks what is adsorbed. Each fragment is alone in its cell on a clean face, where a film that grows is crowded and rough. Energies are electronic, with no zero-point energy unless they say so. The slab is Al48Cu24, with its lowest 30 atoms held, in a cell of 1.41 nm² by 22.5 Å, with a dipole correction. Its k-mesh is 2×2 shifted for structures and 3×3 shifted for energies, which are extrapolated from a Gaussian smearing of 0.2 eV. Each energy had a search for lower electronic states. rev-vdW-DF2's also tested for a magnet, and the other methods have spin only where it found one. Wavenumbers are with the slab held still, so by the reduced mass the stretch of a bond to one of its atoms is too low, by up to about half where that atom is much the lighter. Reactants and products are each at their lowest found, and apart, from runs that aren't among those timed here. Free molecules and solids were relaxed in rev-vdW-DF2 too, in cells and meshes of their own, and each method has one cutoff for them and the slab. Atoms count as bonded within 1.22 times the sum of their covalent radii plus 0.1 Å, and hollows of different stacking aren't told apart.", "search": "The learned potential PET-MAD began 18 scans and 40 guesses with the bonds half made, and refined the lowest, which it also tried at 24 other places. Another learned potential climbed from 32 copies of the lowest tops. DFT tried 3 of the lowest paths, and a lower one may exist. Moves between sites and conformers are taken to be faster than the step. One calculator jumped between all these structures, which is the likely cause of any warning on its trajectory's energy.", "known_errors": ["Against 15 barriers of small molecules on Ru, Rh, Ir and NiAl, derived from measurements (three are those of functionals that match molecular beams, one of them RPBE), the mean absolute error was 0.41 eV (46% of the mean size) in rev-vdW-DF2, 0.50 (55%) in r²SCAN+rVV10, 0.35 (39%) in optB88-vdW and 0.16 (18%) in RPBE. On average rev-vdW-DF2 put the 7 from the gas 0.56 eV (77%) too low, the 5 splittings on the surface 0.29 eV (31%) too low and the 3 recombinations 0.28 eV (22%) too high. In rev-vdW-DF2, 29 differences between them of over 0.2 eV (0.87 on average) were 58% off, and 86% had the right sign. So rev-vdW-DF2 missed our pass mark (0.2 eV and 25%, with differences under 50% off and 85% right in sign). RPBE met it. Trends between faces are barely tested. No measured case had a halogen, a precursor or a large ligand, or was on Mo or a silicide.", "In all 26 whole reactions that were checked against tabulated enthalpies (of metal halides, carbonyls and RuO₄), all four methods put the way from the gaseous precursor to the film too far uphill, by a mean 1.6 to 1.9 eV a molecule (47% to 57% of the mean size). Their spread doesn't show this error, and how it's shared among the steps is unknown.", "A random 162 steps were searched again on PET-MAD alone, about three times as hard and from another seed. In rev-vdW-DF2 its top was over 0.1 eV lower (about 14% of a typical barrier) in 24, and that much higher in 11. Only 10 of the lower ones were converged saddles that lead to the products, and those were at most 0.5 eV lower.", "As a test of the program alone, VASP made r²SCAN+rVV10 single points on the same structures for 1099 steps of smaller fragments without spin. Its barriers differed from our DFT code's by a mean 0.004 eV (0.6% of their mean size), and by at most 0.03."], "outcome": "The top is a saddle that was converged on DFT's forces, with a negative curvature along its mode. DFT relaxations from its two sides gave the structures before and after it. Those could stop at 0.05 eV/Å, so either may be a shelf and no true minimum.", "top_above_the_reactants_eV": {"rev-vdW-DF2": 0.56, "r²SCAN+rVV10": 0.38, "optB88-vdW": 0.58, "RPBE": 0.58, "range": "0.20 eV, 38% of their mean size (0.20 eV without RPBE)"}, "top_above_the_free_molecule_eV": {"rev-vdW-DF2": -0.9, "r²SCAN+rVV10": -1.26, "optB88-vdW": -0.88, "RPBE": -0.21, "range": "1.05 eV, 129% of their mean size (0.38 eV without RPBE)", "signs": "agree"}, "reaction_energy_eV": {"rev-vdW-DF2": 0.16, "r²SCAN+rVV10": 0.04, "optB88-vdW": 0.19, "RPBE": 0.09, "range": "0.15 eV, 125% of their mean size (0.15 eV without RPBE)", "signs": "agree"}, "rates": {"about": "By transition-state theory, at kT/h over the highest in free energy of the top and the two sides, with no tunnelling, diffusion or count of equivalent paths. Where two fragments meet, a constant is per site, and is to be multiplied by both coverages. The adsorbate's atoms vibrate harmonically on a rigid slab, with imaginary modes and those under 50 cm⁻¹ raised to that, which understates the entropy of what is loosely bound.", "°C": [200, 300, 400], "forward": {"rev-vdW-DF2_zero_point_change_to_the_top_eV": -0.04, "rev-vdW-DF2_prefactor_over_the_top_at_300_°C_per_s": "2.7e+12", "log10_rate_constant_per_s": {"rev-vdW-DF2": [6.8, 7.8, 8.5], "r²SCAN+rVV10": [8.8, 9.4, 9.9], "optB88-vdW": [6.6, 7.7, 8.4], "RPBE": [6.6, 7.7, 8.4], "range": [2.2, 1.7, 1.5], "range_without_RPBE": [2.2, 1.7, 1.5]}}, "backward": {"rev-vdW-DF2_zero_point_change_to_the_top_eV": 0.0, "rev-vdW-DF2_prefactor_over_the_top_at_300_°C_per_s": "1.1e+12", "log10_rate_constant_per_s": {"rev-vdW-DF2": [7.8, 8.5, 9.0], "r²SCAN+rVV10": [8.4, 9.1, 9.5], "optB88-vdW": [7.9, 8.6, 9.1], "RPBE": [6.8, 7.7, 8.4], "range": [1.6, 1.4, 1.1], "range_without_RPBE": [0.6, 0.6, 0.5]}}, "from_the_gas": {"about": "Of an ideal gas that is trapped at every collision, and then either leaves or takes this step, on 15 sites a nm².", "collisions_per_site_and_s_at_10_Pa": [9100.0, 8300.0, 7600.0], "log10_chance_per_collision": {"rev-vdW-DF2": [0.0, 0.0, 0.0], "r²SCAN+rVV10": [0.0, 0.0, 0.0], "optB88-vdW": [0.0, 0.0, 0.0], "RPBE": [-3.2, -3.5, -3.6], "range": [3.2, 3.5, 3.6], "range_without_RPBE": [0.0, 0.0, 0.0]}}}, "in_rev-vdW-DF2": {"apart": {"AlH(CH3)Cl*": "Al to 1 Al and 1 Cu; Cl to 1 Al; H to 1 Al", "AlHCl*": "Al to 2 Al and 1 Cu; H to 1 Al", "CH3*": "C to 1 Al"}, "along_the_path": {"before": {"eV_against_the_top_on_the_structures_mesh": -0.02, "parting_Al1–C2_Å": 2.21, "bonded": "Al to 2 Al and 1 Cu; C to 1 Al; H to 1 Al"}, "top": {"eV_against_the_top_on_the_structures_mesh": 0.0, "parting_Al1–C2_Å": 2.55, "bonded": "Al to 2 Al and 1 Cu; C to 1 Al; H to 1 Al"}, "after": {"eV_against_the_top_on_the_structures_mesh": -0.2, "parting_Al1–C2_Å": 3.96, "bonded": "Al to 2 Al and 1 Cu; C to 1 Al; H to 1 Al"}}, "at_the_top": {"bonds_to_the_slab_Å": {"Al1–Cu(s)": [2.3], "Al1–Al(s)": [2.79, 2.8], "C2–Al(s)": [2.05], "H7–Al(s)": [1.88]}, "own_bonds_Å": {"Al1–C2": 2.55, "C2–H3": 1.1, "C2–H4": 1.11, "C2–H5": 1.1, "Al1–Cl6": 2.12, "Al1–H7": 1.7}, "bader_charge_e": -0.36, "bader_charges_e": {"Al1": 2.02, "C2": -0.79, "H3": 0.03, "H4": -0.03, "H5": 0.03, "Cl6": -0.81, "H7": -0.81}, "work_function_eV": {"clean": 4.6, "with_it": 4.69}, "d_band_centre_of_the_bonded_atoms_when_clean_eV": -3.3, "largest_move_of_a_slab_atom_Å": 0.23, "wavenumbers_cm-1": "95i 39 56 90 119 152 184 225 423 525 529 586 605 971 1224 1352 1381 1399 2850 2925 2985", "structure_Å": "Al1 0.00 0.00 1.69; C2 2.18 -1.31 1.92; H3 3.09 -0.75 2.17; H4 1.49 -1.11 2.78; H5 2.38 -2.38 2.02; Cl6 -0.32 0.66 3.68; H7 -0.87 -1.43 1.39; Al(s) -0.79 -1.56 -0.49; Cu(s) 0.34 0.89 -0.41; Al(s) 1.94 -0.95 -0.08"}}, "notes": ["No barrier was sought between the gas and its adsorbed state."], "run_times": ["a search for a fragment's poses with the learned potential PET-MAD (79 atoms): 561 s on 16 vCPUs (AMD EPYC).", "a search for a step's saddles with the learned potential PET-MAD (79 atoms): 879 s on 16 vCPUs (AMD EPYC).", "rev-vdW-DF2 search for a saddle and its ends in our DFT code, with the learned potential PET-MAD choosing the steps (79 atoms): 599 s on 16 vCPUs (Intel Xeon).", "rev-vdW-DF2 relaxation of a slab in our DFT code (72 atoms): 53 s on 16 vCPUs (Intel Xeon).", "rev-vdW-DF2 single point on a slab in our DFT code, with a search for lower electronic states, 3 runs (72 to 79 atoms): 18 to 529 s each on 16 vCPUs (AMD EPYC, Intel Xeon).", "r²SCAN+rVV10 single point on a slab in our DFT code, with a search for lower electronic states, 2 runs (72 to 79 atoms): 152 to 171 s each on 16 vCPUs (AMD EPYC, Intel Xeon).", "optB88-vdW single point on a slab in our DFT code, with a search for lower electronic states, 2 runs (72 to 79 atoms): 28 to 58 s each on 16 vCPUs (AMD EPYC, Intel Xeon).", "RPBE single point on a slab in our DFT code, with a search for lower electronic states, 2 runs (72 to 79 atoms): 21 to 98 s each on 16 vCPUs (AMD EPYC, Intel Xeon).", "searches for saddles and their ends with a learned potential, and not DFT (79 atoms): 13 s on one shared H100.", "rev-vdW-DF2 force constants of an adsorbate by finite differences in our DFT code, 2 runs (79 atoms): 299 to 649 s each on 16 vCPUs (AMD EPYC, Intel Xeon)."]}